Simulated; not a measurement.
{"formula": "Na2TlOsBr8", "space_group": "P2/m", "property": "refractive index and optical absorption", "method": {"name": "r²SCAN+rVV10 by independent particles, moved to HSE06's gap, without excitons, local fields, phonons or spin–orbit coupling", "program": "dft", "known_error": "We have no test on magnets, and in our tests on 54 other crystals with direct gaps over 1.2 eV, it missed the refractive index measured below the gap by 3% on average."}, "notes": ["Spin–orbit coupling, which is left out, may change the gap and this spectrum.", "The onsets share the error of HSE06's gap. In our one test on a magnet of a 4d or 5d metal HSE06's gap was about 2 eV wider than the measured one, and in 44 magnetic insulators of 3d metals it missed by 0.7 eV on average.", "The remaining notes are on the crystal's structure and ground state.", "Without a U, the gap in r²SCAN+rVV10 of a compound with moments on an open d shell can be several times too narrow.", "The magnetic orders were compared without spin–orbit coupling, which is strong on Os, and can change which is lowest.", "r²SCAN+rVV10 can choose the wrong magnetic order, or give one to a crystal that really has none."], "structure": {"cell": {"a": 6.01, "b": 8.152, "c": 7.005, "beta": 92.14}, "sites": [["Na", "2i", 0, 0.2457, 0], ["Tl", "1c", 0, 0, 0.5], ["Os", "1f", 0, 0.5, 0.5], ["Br", "2m", 0.2754, 0, 0.1864], ["Br", "2n", 0.2369, 0.5, 0.2126], ["Br", "4o", 0.2422, 0.2808, 0.6462]], "relaxed_in": "r²SCAN+rVV10", "starting_structure": "a calculated one from the Alexandria database"}, "values": {"refractive_index_at_long_wavelengths": 2.46, "electronic_permittivity": 6.18, "refractive_index_at_589_nm": 1.99, "refractive_index_at_589_nm_by_polarisation": {"along b": 0.73, "at 36° from a": 2.39, "at 34° from c": 2.83}, "birefringence_at_long_wavelengths": 0.849, "birefringence_at_589_nm": 2.099, "abbe_number": null, "onset_of_direct_absorption_at_1_per_μm_eV": 1.08, "onset_above_band_gap_eV": 0.07, "onset_of_direct_absorption_at_10_per_μm_eV": 1.65, "direct_absorption_at_589_nm_per_μm": 28, "efficiency_of_an_ideal_solar_cell_0.5_μm_thick_by_direct_absorption_percent": 26.0}, "ground_state": {"method": "r²SCAN+rVV10", "program": "dft", "energy_above_hull_meV_per_atom": 48, "magnetic_order": "antiferromagnetic"}, "notes_on_the_results": {"notes": ["Every transition is moved up by 0.74 eV, which makes the least direct gap 1.03 eV, as in HSE06. That is also its band gap, to within 0.02 eV.", "The transition across r²SCAN+rVV10's least direct gap is forbidden or nearly so: its Kane energy 2|p|²/m is under 0.01 eV. The first transition at that point whose mean Kane energy is 1 eV or more lies 0.58 eV higher.", "Some polarisation reaches 1 per μm at 1.06 eV, and at 1.54 eV all of them do, a spread of 0.48 eV. The first polarisation lies at 41° from c and the last along b, 90° apart. In between, the strongest absorption falls back to 1.3 per μm, at 1.36 eV.", "Up to 8 eV, the mean ε₂, smoothed by 0.1 eV, has peaks of 9.5 at 1.8 eV, 2.3 at 3.1 eV, 2.7 at 4.8 eV and 4.3 at 6.9 eV.", "Light of 589 nm lies above the direct gap, so the index there is the real part of a complex one, which we haven't tested and which can change fast with the wavelength. The mean index doesn't rise from 656 nm to 486, where it is 2.88 and 1.61, so it has no Abbe number.", "The mean indices, the absorption, its onsets and the efficiency are from n and k averaged over the three principal polarisations, whose permittivities are the eigenvalues of the complex tensor. The electronic permittivity is the mean of those eigenvalues in the static limit, and so needn't be the mean index squared. At 589 nm the three polarisations have indices of 0.73, 2.42 and 2.82, and coefficients 4πk/λ of 68, 1.6 and 14 per μm. The principal polarisations aren't all linear here, so their indices differ from those of linear ones, which give the birefringence. The onsets that are given for single polarisations are for linear ones, which needn't be these. Where the polarisations differ much, a real film or powder can be far from their mean, depending on its grains' size and orientation. For the first polarisation, ε₁ is negative, and a flat face would reflect 78% of the light, so the coefficient says how fast light dies away inside the crystal, and not how much of a beam is absorbed. Strong transitions at lower photon energies push at least one polarisation's ε₁ near or below zero there. Local fields and those transitions' lifetimes would move and weaken that resonance, so the values at this wavelength are only rough.", "Sunlight (AM1.5G) offers 47.3 mA/cm² above the band gap of 1.02 eV, of which a film 500 nm thick on a mirror, with no reflection at its front, absorbs 39.1. With only the radiative loss of a perfect absorber with that gap, a film's efficiency would be 26.0%. That is as uncertain as the absorption near the edge.", "The shift exceeds the gap that it corrects, so the strength of the absorption near the edge is uncertain. Where that absorption is strong, the index is uncertain too, even at long wavelengths. In a magnet one shift for all transitions is crude, and those within an ion's own shell, which colour many such crystals, are missing. Local fields would lower the index and the absorption most for light polarised perpendicular to its layers. In our tests on four layered semiconductors, that index less the one within the layers was 0.2 to 0.6 too high, so a large birefringence may be half the real one, and a small one many times too small or of the wrong sign. With Tl, spin–orbit coupling could lower the edge by anything from almost nothing to about 1.2 eV, and no value from this spectrum is corrected for that. If p, d or f levels of Tl and Os form a band edge, spin–orbit coupling mixes them, which can brighten a weak or forbidden transition, though not one that parity forbids, and can shrink the spread between polarisations."]}, "run_times": {"this_property": ["HSE06 single point with band energies (24 atoms, 12 k-points, bands at 6 k-points, spin-polarised): 64 s on 32 vCPUs (Intel Xeon).", "r²SCAN+rVV10 single point with independent-particle optics (24 atoms, 60 k-points, 234 bands, k·p interpolation between the k-points, spin-polarised): 2.2 min on 16 vCPUs (Intel Xeon).", "r²SCAN+rVV10 single point with independent-particle optics (24 atoms, 60 k-points, 1 k-point for the optics, 41 empty bands, spin-polarised): 92 s on 16 vCPUs (Intel Xeon).", "Together these used 93 vCPU-minutes."]}}